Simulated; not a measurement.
{"formula": "CaSnSiO5", "space_group": "C2/c", "property": "the elastic constants, and the bulk, shear and Young's moduli", "method": {"name": "small strains, starting from the crystal as relaxed in r²SCAN", "program": "our DFT code", "run_in": "r²SCAN", "as_run": ["Our DFT code strained the relaxed crystal, in r²SCAN."], "in_general": "The cell is strained slightly along each independent direction, its atoms are relaxed, and the elastic constants are read from the stresses, in the ground state's own method and magnetic order. The moduli are Hill's means for a dense polycrystal at 0 K. They say how a perfect crystal gives at first, and nothing of when it yields or breaks. Our DFT code, VASP or ABINIT gives the forces and stresses, and our own scripts fit the constants to them. Outside our DFT code they also relax the atoms, and they correct VASP's stress for its cutoff."}, "notes": ["Our DFT code strained the relaxed crystal, in r²SCAN."], "caution": "Some of these results are doubtful; see the notes after them.", "structure": {"cell": {"a": 6.696, "b": 8.902, "c": 7.172, "beta": 113.5}, "sites": [["Ca", "4e", 0, 0.3369, 0.25], ["Sn", "4a", 0, 0, 0], ["Si", "4e", 0, 0.6813, 0.25], ["O", "4e", 0, 0.0876, 0.25], ["O", "8f", 0.1093, 0.2131, 0.628], ["O", "8f", 0.1752, 0.4334, 0.9123]], "relaxed_in": "r²SCAN", "starting_structure": "a measured one from the Crystallography Open Database"}, "values": {"bulk_modulus_in_GPa": null, "shear_modulus_in_GPa": null, "Young's_modulus_in_GPa": null}, "notes_on_the_results": {"notes": ["Stiffness: a strain of about 1% moves atoms by up to 0.19 Å, too far for the stresses to be taken as linear in it, so there are no reliable elastic constants. The crystal is very soft along that motion, or unstable. Atoms of the site Ca move furthest, one of them roughly along c, under the strain ε₅ = −1.5%, ε₆ = +1.5% (x along a and y in the plane of a and b).", "A linear fit to the stresses all the same gives, in GPa, C₁₁ = 186, C₁₂ = 74.8, C₁₃ = 62.9, C₂₂ = 322, C₂₃ = 93.8, C₃₃ = 213, C₄₄ = 41.0, C₅₅ = 85.1, C₆₆ = 25.1, C₁₅ = 39.2, C₂₅ = 4.5, C₃₅ = −13.7, C₄₆ = 33.7 (atoms relaxed under strains of about 1%, x along a and y in the plane of a and b). By those the crystal would be mechanically unstable. These numbers may be far off, and don't count as results."]}, "run_times": {"this_calculation": ["Our DFT code, r²SCAN relaxation in a fixed cell for the elastic constants, 4 runs (16 atoms, 100 k-points, 5 steps): 16 to 49 s each on 4 vCPUs, summing to 1.8 min.", "Our DFT code, r²SCAN relaxation in a fixed cell for the elastic constants, 4 runs (16 atoms, 100 k-points): from 18 s (7 steps) to 29 s (8 steps) on 16 vCPUs, summing to 92 s.", "Together these used 32 vCPU-minutes."]}}